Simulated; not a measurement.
{"formula": "Ag2ZnBr4", "space_group": "I-42m", "property": "orbital make-up of the electronic states", "method": {"name": "r²SCAN+rVV10, with Löwdin's projections of the states", "program": "our DFT code", "known_error": "In our tests on 61 crystals, our DFT code and VASP agreed within 0.05 eV on a centre and 1 point on a share nine times in ten, but another choice of orbitals often changes a share by 10 to 60% of itself, and typically moves a centre by 0.1 eV, or by 0.3 for an early metal's d and 0.7 for a metal's p."}, "notes": ["Our DFT code projects the states on free atoms' orbitals, made orthogonal by Löwdin's method, and our own script averages over energy, so counts and shares are approximate.", "A shell's centre is the mean energy of the middle 80% of its filled states, over all its element's atoms, and its marks are the means around their 10% and 90% points. Its count includes its share of the bonds, so a formally empty shell has one too.", "In our tests against measurement (in arXiv:1505.05245 and arXiv:2007.11150), r²SCAN put the d states of Zn and Cd 1.6 to 3.2 eV too high.", "Energies are from the valence-band top, and states are counted down to −12 eV, or −17 for Zn 3d and Br 4p. A shell may have gaps between its marks, so its centre is a mean and needn't be a level. Weight in a distant band can pull a mark far out, and the centre too.", "The shares of the highest filled and the lowest empty state are means over any states that are degenerate with them. Those within 0.3 eV can differ, since a flatter band nearby can outweigh that state.", "These states are calculated without spin–orbit coupling, which would split Br 4p.", "The remaining notes are on the crystal's structure and ground state.", "r²SCAN+rVV10 puts Cu's and Ag's filled d levels too high, so such a compound's gap is typically 1 to 2 eV too narrow, and can close."], "caution": "Some of these results are doubtful; see the notes after them.", "values": {"filled_shells": {"Ag 4d": {"electrons_per_atom": 9.9, "centre_eV": -2.13, "lower_mark_eV": -3.5, "upper_mark_eV": -0.6}, "Zn 3d": {"electrons_per_atom": 10.0, "centre_eV": -6.26, "lower_mark_eV": -6.4, "upper_mark_eV": -5.6}, "Br 4p": {"electrons_per_atom": 5.6, "centre_eV": -2.49, "lower_mark_eV": -4.3, "upper_mark_eV": -0.6}}, "shares_within_0.3_eV_of_the_valence_band_top_percent": {"Br 4p": 59, "Ag 4d": 39, "Zn 3d": 1, "the rest": 1}, "shares_within_0.3_eV_of_the_conduction_band_bottom_percent": {"Br 4p": 12, "the rest": 87}, "shares_of_the_highest_filled_state_percent": {"Br 4p": 62, "Ag 4d": 36, "Zn 3d": 1}, "shares_of_the_lowest_empty_state_percent": {"Br 4p": 9, "the rest": 91}}, "structure": {"cell": {"a": 5.915, "c": 11.648}, "sites": [["Ag", "4d", 0, 0.5, 0.25], ["Zn", "2a", 0, 0, 0], ["Br", "8i", 0.2481, 0.2481, 0.1064]], "relaxed_in": "r²SCAN+rVV10", "starting_structure": "a calculated one, made by putting other elements into a structure from the Materials Project or the Crystallography Open Database and relaxing it with the learned potential PET-OMat"}, "ground_state": {"method": "r²SCAN+rVV10", "program": "our DFT code", "energy_above_hull_meV_per_atom": 43, "magnetic_order": "none"}, "notes_on_the_results": {"notes": ["The rest of the states lies in shells that aren't named, such as most elements' outer s, or in no orbital, as between the atoms. At the conduction-band bottom it is so large that the named shells are a poor description. Most metals' empty p shells aren't projected on, so their neighbours' counts and shares take in part of that weight.", "The remaining notes are on the crystal's structure and ground state.", "Another structure of this formula, one built by analogy with a form of Ag₂ZnI₄, in space group Pmn2_1, lies 9 meV per atom below the crystal."]}, "run_times": {"this_property": ["Our DFT code, r²SCAN+rVV10 single point with density of states (7 atoms, 5×5×5 k-mesh, 11×11×11 k-mesh for the density of states): 18 s on 16 vCPUs (AMD EPYC)."]}}